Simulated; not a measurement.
{"formula": "NaBaP3O9·3H2O", "space_group": "P-1", "property": "refractive index and optical absorption", "method": {"name": "r²SCAN by independent particles, moved to HSE06's gap, without excitons, local fields, phonons or spin–orbit coupling", "program": "dft", "known_error": "In our tests on 54 crystals with direct gaps over 1.2 eV, it missed the refractive index measured below the gap by 3% on average, while Abbe numbers were about a quarter too high, and absorption near the edge was often only half the measured."}, "notes": ["The onsets share the error of HSE06's gap. In our tests on 19 crystals other than halides to which it gave over 6 eV, HSE06 missed the measured gap, mostly an edge of absorption, by 0.65 eV on average, and was usually too narrow.", "The remaining notes are on the crystal's structure and ground state.", "The gap in r²SCAN is typically 20 to 30% too narrow, by our tests."], "values": {"refractive_index_at_long_wavelengths": 1.53, "electronic_permittivity": 2.33, "refractive_index_at_589_nm": 1.54, "refractive_index_at_589_nm_by_polarisation": {"at 40° from b": 1.52, "at 17° from c": 1.53, "at 32° from a": 1.56}, "birefringence_at_long_wavelengths": 0.032, "birefringence_at_589_nm": 0.032, "abbe_number": 81, "onset_of_direct_absorption_at_1_per_μm_eV": 7.86, "onset_above_band_gap_eV": 0.64, "onset_of_direct_absorption_at_10_per_μm_eV": 8.97, "direct_absorption_at_589_nm_per_μm": 0, "efficiency_of_an_ideal_solar_cell_0.5_μm_thick_by_direct_absorption_percent": 0.0}, "structure": {"cell": {"a": 7.011, "b": 8.984, "c": 9.997, "alpha": 63.15, "beta": 83.9, "gamma": 75.66}, "sites": [["Na", "2i", 0.2077, 0.3706, 0.1281], ["Ba", "2i", 0.0452, 0.2412, 0.8018], ["H", "2i", 0.2107, 0.3336, 0.4665], ["H", "2i", 0.2921, 0.9723, 0.3459], ["H", "2i", 0.2738, 1.0149, 0.1358], ["H", "2i", 0.3258, 0.9124, 0.0387], ["H", "2i", 0.3962, 0.3586, 0.5156], ["H", "2i", 0.4841, 0.036, 0.2701], ["P", "2i", 0.1489, 0.6969, 0.5845], ["P", "2i", 0.2135, 0.7753, 0.8237], ["P", "2i", 0.456, 0.4738, 0.8023], ["O", "2i", 0.0043, 0.4029, 0.3364], ["O", "2i", 0.0675, 0.6907, 0.9335], ["O", "2i", 0.1455, 0.7923, 0.419], ["O", "2i", 0.1527, 0.8259, 0.6546], ["O", "2i", 0.2189, 0.9817, 0.0691], ["O", "2i", 0.2654, 0.927, 0.8206], ["O", "2i", 0.2908, 0.2991, 0.5542], ["O", "2i", 0.3276, 0.577, 0.2077], ["O", "2i", 0.3407, 0.0671, 0.2664], ["O", "2i", 0.3384, 0.3476, 0.9003], ["O", "2i", 0.3666, 0.5712, 0.633], ["O", "2i", 0.4176, 0.6336, 0.8445]], "relaxed_in": "r²SCAN", "starting_structure": "a measured one from the Crystallography Open Database"}, "ground_state": {"method": "r²SCAN", "program": "dft", "energy_above_hull_meV_per_atom": 35, "magnetic_order": "none"}, "notes_on_the_results": {"notes": ["Every transition is moved up by 1.17 eV, which makes the least direct gap 7.27 eV, as in HSE06. The band gap in HSE06 is 7.23 eV, and without phonons nothing is absorbed between the two.", "The transition across r²SCAN's least direct gap, at Γ, is forbidden or nearly so: its Kane energy 2|p|²/m is under 0.01 eV. The first transition at that point whose mean Kane energy is 1 eV or more lies 1.00 eV higher.", "Direct absorption that is under 1 per μm, but can still matter in a thick piece, begins at the least direct gap of 7.27 eV.", "Some polarisation reaches 1 per μm at 7.63 eV, and at 7.98 eV all of them do, a spread of 0.36 eV. The first polarisation lies at 47° from b and the last at 39° from b, 60° apart.", "Up to 14 eV, the mean ε₂, smoothed, has a peak of 2.9 at 10.8 eV."]}, "run_times": {"this_property": ["HSE06 single point with band energies (46 atoms, 12 k-points, bands at 6 k-points): 48 s on 16 vCPUs (AMD EPYC).", "r²SCAN single point with independent-particle optics, 2 runs (46 atoms, 36 k-points): 32 s (1 k-point for the optics, 97 empty bands) and 12 min (141 empty bands) on 16 vCPUs (AMD EPYC).", "Together these used 3.6 vCPU-hours."]}}